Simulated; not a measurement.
{"formula": "Ag2BeGeS4", "space_group": "I-4", "property": "point defect", "of": {"defect": "Fe on Ge's site"}, "method": {"name": "DD-RSH-CAM supercell at one k-point, with the atoms held where r²SCAN left them after a search in PBEsol, and corrected for its size", "program": "VASP 6.6.1, with our DFT code for the band gap and the permittivities, and pydefect 0.10.1 for the correction", "known_error": "Only four levels of V to Ni in semiconductors were checked, which were 0.5 eV from measured ones on average and up to 1.2."}, "notes": ["Charges from +2 to −4 were calculated, in a supercell of 48 atoms whose images lie 10.2 Å apart. There, at one mean-value k-point, away from Γ, VASP relaxed 32 defect structures with PBEsol, and then, with r²SCAN, the best at each charge that the defect held. A relaxation stops, often at its first step in the second functional, once it is predicted to gain under 4 meV more in the first or 8 meV in the second, and that gain is counted. One that runs out of steps may have up to 50 meV left. The size correction (after Kumagai and Oba) uses a static permittivity of 8.9 to 9.1 by axis.", "The remaining notes are on the crystal's structure and ground state.", "r²SCAN puts Cu's and Ag's filled d levels too high, so such a compound's gap is typically 0.6 to 1.1 eV too narrow, and can close."], "caution": "Some of these results are doubtful; see the notes after them.", "values": {"stable_charges": null, "transition_levels": null}, "structure": {"cell": {"a": 5.67, "c": 9.837}, "sites": [["Ag", "2a", 0, 0, 0], ["Ag", "2c", 0, 0.5, 0.25], ["Be", "2b", 0, 0, 0.5], ["Ge", "2d", 0, 0.5, 0.75], ["S", "8g", 0.194, 0.2426, 0.6193]], "relaxed_in": "r²SCAN", "starting_structure": "a calculated one, made by putting other elements into a structure from the Materials Project or the Crystallography Open Database and relaxing it with the learned potential PET-OMat"}, "ground_state": {"method": "r²SCAN", "program": "our DFT code", "energy_above_hull_meV_per_atom": 0, "magnetic_order": "none"}, "notes_on_the_results": {"notes": ["VASP then ran DD-RSH-CAM on six of the defect's structures and on the perfect cell, with the atoms held. Those are the states that were stable in r²SCAN or might become so, and the hybrid hasn't tested any other charge. The valence-band top is the perfect cell's highest level, moved by r²SCAN's step from its k-point to the true top, and the gap of 3.1 eV is DD-RSH-CAM's by our DFT code. DD-RSH-CAM's share of exact exchange falls from 100% at short range to 16% at long range, which is the inverse of the crystal's electronic permittivity, and is half way between at 0.4 Å.", "Its levels in DD-RSH-CAM aren't settled, since at a charge of +1 a carrier has a wide orbital, which in so small a cell gains up to 0.3 eV too much by exchange with itself.", "Counting from the valence-band top, the study from r²SCAN's energies, in HSE06's gap of 2.7 eV, has (+1/0) at 0.42 eV; (0/−1) at 0.88 eV; (−1/−2) at 2.49 eV. That puts (+1/0) 2.24 eV, (0/−1) 1.78 eV and (−1/−2) 0.17 eV below HSE06's conduction-band bottom. Not all of that study's levels are settled.", "These further numbers aren't settled. By DD-RSH-CAM's own states, at +1, 0, −1, −2, −3 and −4, (+1/0) lies 0.05 eV above the valence-band top, (0/−1) lies 0.57 eV above the valence-band top and (−1/−2) lies 0.77 eV below the conduction-band bottom. The energy of so spread a hole depends on the cell. At its one k-point, the perfect crystal's highest filled level lies 0.06 eV below the valence-band top, and the hole gains up to 0.29 eV by exchange with itself."]}, "run_times": {"this_property": ["Our DFT code, r²SCAN DFPT permittivity and Born charges with their ground state (8 atoms, 5×5×5 k-mesh, further k-points of its own for the field's response): 14 s on 16 vCPUs (AMD EPYC).", "Our DFT code, RPA@r²SCAN dielectric matrix at one q-point with its ground state (8 atoms, 4 k-points, 660 empty bands, 150 eV screening cutoff): 9 s on 16 vCPUs (AMD EPYC).", "Our DFT code, DD-RSH-CAM single point (8 atoms, 4×4×4 k-mesh): 21 s on 16 vCPUs (AMD EPYC).", "Our DFT code, DD-RSH-CAM's screened stand-in single point with band energies (8 atoms, 4×4×4 k-mesh, bands at 2 k-points): 37 s on 16 vCPUs (AMD EPYC).", "Our DFT code, r²SCAN single point (8 atoms, 4×4×4 k-mesh): 5 s on 4 vCPUs (AMD EPYC).", "Our DFT code, HSE06 single point with band energies (8 atoms, 4×4×4 k-mesh, bands at 2 k-points): 28 s on 16 vCPUs (AMD EPYC).", "Our DFT code, r²SCAN single point with band energies (8 atoms, 5×5×5 k-mesh, bands at 4 k-points): 7 s on 4 vCPUs (AMD EPYC).", "Our DFT code, r²SCAN DFPT Γ-point phonons, permittivity and Born charges with their ground state (8 atoms, 5×5×5 k-mesh, further k-points of its own for the field's response): 27 s on 16 vCPUs (AMD EPYC).", "pydefect, finite-size charge corrections, 39 runs: 2 to 3 s each on 4 vCPUs, summing to 92 s.", "Its runs, timed or not, include those on the perfect crystal, and the semilocal search for the defect's structures."]}}